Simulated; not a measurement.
{"formula": "C8H4N2", "space_group": "Pmn2_1", "property": "Bader charges", "method": {"name": "r²SCAN+rVV10, with Bader's analysis of the density", "program": "our DFT code", "known_error": "In our tests on over 100 crystals, our DFT code's and VASP's mean charges of an element differed by 0.01 e in the median, and by about 0.3 e at most, in perchlorates, where our DFT code's match a calculation with all the electrons."}, "notes": ["Sites are numbered by element in the order of the structure's list, and are given only where an element's atoms differ by 0.05 e or more.", "A Bader charge is not an oxidation state: in a salt it's usually smaller, and in an alloy it also counts how the atoms share the space.", "Our own script averages the atoms' charges, and gives any maximum of the density on a bond between two like atoms of a non-metal or metalloid to those atoms.", "The remaining notes are on the crystal's structure and ground state.", "In a crystal of molecules, the gap in r²SCAN+rVV10 was typically 35 to 45% narrower than by G₀W₀ in our tests."], "structure": {"cell": {"a": 12.434, "b": 3.718, "c": 6.885}, "sites": [["C", "4b", 0.056, 0.0758, 0], ["C", "4b", 0.0568, 0.8054, 0.3176], ["C", "4b", 0.1126, 0.9406, 0.1578], ["C", "4b", 0.1141, 0.665, 0.4791], ["H", "4b", 0.0997, 0.1837, 0.8771], ["H", "4b", 0.1995, 0.9379, 0.1588], ["N", "4b", 0.1604, 0.5492, 0.6108]], "relaxed_in": "r²SCAN+rVV10", "starting_structure": "a measured one from the Crystallography Open Database"}, "values": {"mean_charges_e": {"C": 0.26, "H": 0.12, "N": -1.27}, "charges_of_unlike_sites_e": {"C1": -0.01, "C2": 0.1, "C3": 0.01, "C4": 0.93}, "mean_basin_volumes_Å3": {"C": 10.6, "H": 6.2, "N": 23.4}}, "ground_state": {"method": "r²SCAN+rVV10", "program": "our DFT code", "energy_above_hull_meV_per_atom": 322, "magnetic_order": "none"}, "notes_on_the_results": {"notes": ["The remaining notes are on the crystal's structure and ground state.", "Its volume ends 7% smaller than in the measured structure from which it began. The calculation leaves out thermal and zero-point expansion."]}, "run_times": {"this_property": ["Our DFT code, r²SCAN+rVV10 single point with Bader charges (28 atoms, 150 k-points): 14 s on 16 vCPUs (AMD EPYC)."]}}